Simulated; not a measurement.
{"formula": "Fe4Ni5Pt4", "space_group": "I4/m", "property": "Bader charges", "method": {"name": "r²SCAN, with Bader's analysis of the density", "program": "our DFT code", "known_error": "In our tests on over 100 crystals, our DFT code's and VASP's mean charges of an element differed by 0.01 e in the median, and by about 0.3 e at most, in perchlorates, where our DFT code's match a calculation with all the electrons."}, "notes": ["Sites are numbered by element in the order of the structure's list, and are given only where an element's atoms differ by 0.05 e or more.", "A Bader charge is not an oxidation state: in a salt it's usually smaller, and in an alloy it also counts how the atoms share the space.", "Our own script averages the atoms' charges, and gives any maximum of the density on a bond between two like atoms of a non-metal or metalloid to those atoms.", "Electrons between the atoms, as in an electride, count as an atom's unless the density has a maximum there.", "The values leave out spin–orbit coupling.", "The remaining notes are on the crystal's structure and ground state.", "r²SCAN puts the magnetic metals Cr, Fe and Co too low in energy beside many of their compounds, so one that has been made can seem unstable, most of all where that element is among its competing phases.", "r²SCAN can give a metal moments that are too large, or that the real one lacks, and can choose the wrong order."], "structure": {"cell": {"a": 9.427, "c": 3.713}, "sites": [["Fe", "8h", 0.139, 0.2217, 0], ["Ni", "2a", 0, 0, 0], ["Ni", "8h", 0.319, 0.4555, 0], ["Pt", "8h", 0.0909, 0.6273, 0]], "relaxed_in": "r²SCAN", "starting_structure": "a calculated one from the Alexandria database"}, "values": {"mean_charges_e": {"Fe": 0.73, "Ni": -0.05, "Pt": -0.67}, "charges_of_unlike_sites_e": {"Ni1": -0.22, "Ni2": -0.01}, "mean_basin_volumes_Å3": {"Fe": 9.9, "Ni": 11.3, "Pt": 17.2}}, "ground_state": {"method": "r²SCAN", "program": "our DFT code", "energy_above_hull_meV_per_atom": 60, "magnetic_order": "ferromagnetic"}, "run_times": {"this_property": ["Our DFT code, r²SCAN single point with Bader charges (13 atoms, 648 k-points, spin-polarised): 74 s on 16 vCPUs (Intel Xeon)."]}}